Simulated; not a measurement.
{"formula": "Y2NiRh3", "space_group": "R-3m", "property": "optical response and colour of a metal", "method": {"name": "r²SCAN", "program": "dft", "known_error": "In our tests on 21 metals, its reflectance near 633 nm missed the measured one by 4 percentage points in the median, but by 19 to 28 in copper, TiN and AuAl₂, and in an earlier test by 38 in VN."}, "notes": ["The spectrum is that of independent particles, without local fields or spin–orbit coupling. The free electrons' damping isn't calculated, but taken as 0.1 eV. The transitions between bands are smeared by 0.1 eV, and their lifetimes, which would smooth peaks and dips, are left out.", "A reflectance is a flat surface's at normal incidence, and the colour is that of its mirror reflection in daylight. They and ε are means over polarisations. The film is free-standing and has that mean ε, and the sunlight is AM1.5G. The sphere is far smaller than the wavelength, and a value for a range is a mean over photon energy.", "The lowest plasmon is taken as the first energy at which ε₁ rises through zero with an ε₂ under 2, or under 5 if that zero is sharp. The strongest peak of energy loss can lie far higher. Over 8 eV ε₁ often grazes zero, so the plasmon can be many eV wide, and another zero could have counted. Its energy hasn't been tested against measurement."], "structure": {"cell": {"a": 5.347, "c": 12.296}, "sites": [["Y", "6c", 0, 0, 0.3725], ["Ni", "3a", 0, 0, 0], ["Rh", "9d", 0.5, 0, 0.5]], "relaxed_in": "r²SCAN", "starting_structure": "a guess, made by putting other elements into another crystal's structure, and relaxing or resizing it with learned potentials"}, "values": {"unscreened_plasma_energy_of_free_electrons_eV": 3.5, "polarisation_of_plasmon_and_onset": "none, as they are those of the mean ε", "lowest_plasmon_eV": 9.63, "interband_onset_eV": null, "reflectance_percent": {"450 nm": 58, "550 nm": 57, "633 nm": 60, "650 nm": 61}, "permittivity_at_633_nm": {"ε1": -5.2, "ε2": 21}, "interband_ε2": {"0.5 eV": 81, "0.75 eV": 65, "1 eV": 57, "1.25 eV": 47, "1.5 eV": 36, "2 eV": 21, "3 eV": 16, "5 eV": 8.3}, "plasmonic_quality_−ε1/ε2_at_633_nm": 0.24, "colour_CIELAB": {"L*": 81, "a*": 1, "b*": -1, "C*": 1}, "sunlight_absorbed_by_an_opaque_piece_percent": 36, "daylight_through_a_10_nm_film_percent": 20, "width_of_hyperbolic_range_eV": 0.0, "absorption_of_a_small_sphere_in_water_um2_per_um3": {"400 to 700 nm": 14, "700 to 1350 nm": 3.7}, "mean_interband_ε2_from_800_to_2500_nm": 56}, "ground_state": {"method": "r²SCAN", "program": "dft", "energy_above_hull_meV_per_atom": 3, "magnetic_order": "none"}, "notes_on_the_results": {"notes": ["With the transitions between bands, the lowest plasmon lies at 9.63 eV, where the mean ε₁ rises through zero and ε₂, with the free electrons' part, is 1.6.", "The mean ε₂ of the transitions between bands is already over 1 at 0.3 eV, the lowest energy that is looked at, so no onset is given. A clear window, in which it stays under 1 just above the plasmon, is looked for only where the plasmon lies under 5 eV.", "At 633 nm, depending on the polarisation, it reflects 61% across c and 57% along c, a contrast of 4 points.", "The absorption of a small sphere of it in water has no strong, clear peak between 0.5 and 5 eV, but rises to 66 μm² per μm³ by 5 eV. The sphere's plasmon needs ε₁ near −3.5 and a small ε₂.", "From 0.96 eV to 1.10 eV, ε₁ is negative for one polarisation and positive for another. But to count as hyperbolic it has to be larger in size than ε₂ in both, and no such range is 0.05 eV wide. Within that stretch it comes nearest at 1.04 eV, where ε is −7.0 + 59i across c and 2.7 + 52i along c."]}, "run_times": {"this_property": ["r²SCAN single point with independent-particle optics (6 atoms, 676 k-points, 338-point k-mesh for the optics, 108 bands, k·p interpolation between the k-points): 62 s on 4 vCPUs (AMD EPYC)."]}}